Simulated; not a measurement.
{"formula": "Ca2PtN2", "space_group": "I4/mmm", "property": "Bader charges", "method": {"name": "r²SCAN, with Bader's analysis of the density", "program": "our DFT code", "known_error": "In our tests on over 100 crystals, our DFT code's and VASP's mean charges of an element differed by 0.01 e in the median, and by about 0.3 e at most, in perchlorates, where our DFT code's match a calculation with all the electrons."}, "notes": ["A Bader charge is not an oxidation state: in a salt it's usually smaller, and in an alloy it also counts how the atoms share the space.", "Our own script averages the atoms' charges, and gives any maximum of the density on a bond between two like atoms of a non-metal or metalloid to those atoms.", "The values leave out spin–orbit coupling.", "The remaining notes are on the crystal's structure and ground state.", "The magnetic orders were compared without spin–orbit coupling, which is strong on Pt, and can change which is lowest.", "r²SCAN can choose the wrong magnetic order, or give one to a crystal that really has none."], "caution": "The crystal's structure or ground state is in some doubt; see the notes after the results.", "values": {"mean_charges_e": {"Ca": 1.49, "Pt": -0.07, "N": -1.45}, "mean_basin_volumes_Å3": {"Ca": 12.3, "Pt": 24.3, "N": 15.7}}, "structure": {"cell": {"a": 3.59, "c": 12.476}, "sites": [["Ca", "4e", 0, 0, 0.3474], ["Pt", "2a", 0, 0, 0], ["N", "4e", 0, 0, 0.1533]], "relaxed_in": "r²SCAN", "starting_structure": "a calculated one, made by putting other elements into a structure from the Materials Project or the Crystallography Open Database and relaxing it with the learned potential PET-OMat"}, "ground_state": {"method": "r²SCAN", "program": "our DFT code", "energy_above_hull_meV_per_atom": 0, "magnetic_order": "antiferromagnetic"}, "notes_on_the_results": {"notes": ["The remaining notes are on the crystal's structure and ground state.", "Calculated moments can open a gap as narrow as this crystal's in one that is really a metal, as r²SCAN's do in TaSe₂, though a real gap may also be wider."]}, "run_times": {"this_property": ["Our DFT code, r²SCAN single point with Bader charges (10 atoms, 576 k-points, spin-polarised): 17 s on 16 vCPUs (AMD EPYC)."]}}